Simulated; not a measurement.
{"formula": "YVO4", "space_group": "I4_1/amd", "property": "lattice thermal conductivity", "of": {"temperature_K": 300}, "method": {"name": "the phonons' Boltzmann equation with three-phonon, four-phonon and isotope scattering, and wave-like tunnelling between branches, on forces from r²SCAN", "program": "The DFT code, phono3py 4.13 and FourPhonon 1.3, with our own scripts for the force constants", "known_error": "In our test of r²SCAN near 300 K on 44 crystals that are bonded in three dimensions, it lay typically 13% above single crystals' measured values and 50% above polycrystals', and one in ten was off by a factor of 2."}, "notes": ["The conductivity is a mean over directions, for the perfect lattice as it is at 0 K, whether or not that survives to this temperature.", "The force constants were fitted to the forces in 76 randomly displaced supercells, with Born charges found by perturbation theory with r²SCAN.", "The strongest bonds set the cubic forces' share, which says little of a loosely held atom.", "The carriers' medians are weighted by the heat that each mode carries, and that of the free path needn't be the product of the other two. These medians follow whichever modes still carry the heat, so more scattering can raise them.", "Branches are counted from the lowest at each wavevector.", "The phonons' mesh has 686 wavevectors, and a listed mode's share of the heat is that of all its equivalent wavevectors together. The modes nearest Γ also stand for the longer waves that the mesh misses, so their shares, and those of the lowest frequencies, depend on the mesh.", "Tunnelling between branches is in the conductivity, and is left out of the shares of the heat and of the medians. Tunnelling isn't calculated again for any figure in grains, with one isotope or without four-phonon scattering.", "The grains' walls are taken to scatter every phonon.", "Wavevectors q are in the reciprocal axes of the conventional cell.", "The remaining notes are on the crystal's structure and ground state.", "In our tests on thirteen oxides of pentavalent V, the gap in r²SCAN was from 13% narrower than the measured one to 30% wider, and more often wider."], "caution": "The crystal's structure or ground state is in some doubt; see the notes after the results.", "values": {"conductivity_W_per_m_K": 9.2, "conductivity_by_axis_W_per_m_K": {"a": 8.1, "b": 8.1, "c": 12}, "isotopically_pure_conductivity_W_per_m_K": 9.3, "conductivity_in_100_nm_grains_W_per_m_K": 6.7, "lattice_thermal_diffusivity_mm2_per_s": 4.0, "isochoric_heat_capacity_MJ_per_m3_K": 2.31, "heat_carriers": {"median_free_path_nm": 24, "median_speed_km_per_s": 3.4, "median_lifetime_ps": 6.5, "percent_of_heat_capacity_that_carries_half_the_heat": 2.0}, "frequency_below_which_heat_is_carried_cm-1": {"50%": 81, "90%": 203}, "percent_of_heat_by_frequency_cm-1": {"0 to 50": 19, "50 to 100": 43, "100 to 150": 16, "150 to 200": 11, "200 to 250": 2, "250 to 300": 2, "300 to 350": 2, "over 350": 4}, "percent_of_heat_by_branch": {"1": 32, "2": 23, "3": 14, "4": 4, "5": 3, "6": 2, "7 to 36": 22}, "modes_that_carry_the_most_heat": [{"branch": 1, "at": "q = (1/7, 0, 0)", "equivalent_wavevectors": 4, "frequency_cm-1": 14, "speed_km_per_s": 2.0, "lifetime_ps": 280, "percent_of_heat": 3.3}, {"branch": 3, "at": "q = (1/7, 0, 1/7)", "equivalent_wavevectors": 8, "frequency_cm-1": 76, "speed_km_per_s": 7.5, "lifetime_ps": 10, "percent_of_heat": 3.2}, {"branch": 3, "at": "q = (1/7, 0, 0)", "equivalent_wavevectors": 4, "frequency_cm-1": 50, "speed_km_per_s": 7.3, "lifetime_ps": 19, "percent_of_heat": 3.0}, {"branch": 1, "at": "q = (1/7, 0, 1/7)", "equivalent_wavevectors": 8, "frequency_cm-1": 29, "speed_km_per_s": 3.1, "lifetime_ps": 49, "percent_of_heat": 2.7}, {"branch": 2, "at": "q = (1/7, 0, 0)", "equivalent_wavevectors": 4, "frequency_cm-1": 23, "speed_km_per_s": 3.3, "lifetime_ps": 65, "percent_of_heat": 2.1}, {"branch": 2, "at": "q = (2/7, 1/7, 0)", "equivalent_wavevectors": 8, "frequency_cm-1": 54, "speed_km_per_s": 5.8, "lifetime_ps": 15, "percent_of_heat": 2.0}, {"branch": 3, "at": "q = (1/7, 1/7, 1/7)", "equivalent_wavevectors": 8, "frequency_cm-1": 83, "speed_km_per_s": 7.0, "lifetime_ps": 8.4, "percent_of_heat": 2.0}, {"branch": 2, "at": "q = (1/7, 0, 1/7)", "equivalent_wavevectors": 8, "frequency_cm-1": 47, "speed_km_per_s": 4.7, "lifetime_ps": 16, "percent_of_heat": 1.9}], "heat_capacity_weighted_anharmonic_linewidth_percent_of_frequency": 1.9, "cubic_forces_at_classical_thermal_displacements_percent_of_harmonic": 14, "four_phonon_percent_of_heat_carrying_phonons_scattering": 8, "tunnelling_percent_of_conductivity": 5}, "measured": ["The measured thermal conductivity of the lattice is 12.1 W/(m K), along c, at room temperature, by a quasi-one-dimensional flash method, on a single crystal (Sato and Taira, Conference on Lasers and Electro-Optics, 2006).", "The measured thermal conductivity of the lattice is 8.9 W/(m K), in the basal plane, at room temperature, by a quasi-one-dimensional flash method, on a single crystal (Sato and Taira, Conference on Lasers and Electro-Optics, 2006).", "Defects scatter too, so a real sample's value tends to lie below a perfect crystal's.", "Measured: thermal conductivity 9.6 W/(m K) (zircon, single crystal, along a, 300 K, undoped).", "Measured: thermal conductivity 9.5 W/(m K) (single crystal, along c, undoped, approximate literature average).", "Measured: thermal conductivity 7 W/(m K) (single crystal, along a, undoped, approximate literature average)."], "structure": {"origin_choice": 2, "cell": {"a": 7.129, "c": 6.284}, "sites": [["Y", "4a", 0, 0.75, 0.125], ["V", "4b", 0, 0.25, 0.375], ["O", "16h", 0, 0.066, 0.2014]], "relaxed_in": "r²SCAN", "starting_structure": "a measured one from the Crystallography Open Database"}, "ground_state": {"method": "r²SCAN", "program": "dft", "energy_above_hull_meV_per_atom": 0, "magnetic_order": "none"}, "notes_on_the_results": {"notes": ["The conductivity would be 10% higher without four-phonon scattering, and 1% higher in the relaxation-time approximation.", "Our own correction for the longest sound waves, which phono3py's mesh samples poorly, gives 10% of the conductivity.", "A separate calculation of its harmonic spectrum, by frozen waves, found no imaginary mode at its own wavevectors.", "The remaining notes are on the crystal's structure and ground state.", "Only estimates put some other structures of this formula higher, so one may still be lower. They rest on stored DFT results in the DFT code's r²SCAN and the DFT code's r²SCAN+rVV10, shifted by a fit to the scale of the DFT code's r²SCAN. Only the shift depends on structures that a learned potential relaxed."]}, "run_times": {"this_property": ["Drawing of randomly displaced supercells: 1 s on 4 vCPUs (AMD EPYC).", "r²SCAN single point, 66 runs: from 9 s (36 atoms, 4 k-points) to 74 s (48 atoms, 2×2×2 k-mesh) on 4 vCPUs, summing to 33 min.", "r²SCAN single point, 14 runs (60 atoms): from 11 s (2×2×2 k-mesh) to 29 s (9 k-points) on 16 vCPUs, summing to 5.4 min.", "r²SCAN DFPT permittivity and Born charges with their ground state (12 atoms, 4×4×4 k-mesh): 61 s on 4 vCPUs (AMD EPYC).", "phono3py and FourPhonon, phonon Boltzmann transport with three-phonon scattering and randomly sampled four-phonon processes, after a fit of force constants to given forces (12 atoms, 686 three-phonon q-points): 2.6 min on 16 vCPUs (AMD EPYC).", "Together these used 4.4 vCPU-hours."]}}